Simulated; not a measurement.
{"formula": "Ba2Mg3Pd2", "space_group": "C2/m", "property": "optical response and colour of a metal", "method": {"name": "r²SCAN", "program": "dft", "known_error": "In our tests on 21 metals, its reflectance near 633 nm missed the measured one by 4 percentage points in the median, but by 19 to 28 in copper, TiN and AuAl₂, and in an earlier test by 38 in VN."}, "notes": ["The spectrum is that of independent particles, without local fields or spin–orbit coupling. The free electrons' damping isn't calculated, but taken as 0.1 eV. The transitions between bands are smeared by 0.1 eV, and their lifetimes, which would smooth peaks and dips, are left out.", "A reflectance is a flat surface's at normal incidence, and the colour is that of its mirror reflection in daylight. They and ε are means over polarisations. The film is free-standing and has that mean ε, and the sunlight is AM1.5G. The sphere is far smaller than the wavelength, and a value for a range is a mean over photon energy.", "The lowest plasmon is taken as the first energy at which ε₁ rises through zero with an ε₂ under 2, or under 5 if that zero is sharp. The strongest peak of energy loss can lie far higher."], "structure": {"cell": {"a": 11.862, "b": 4.416, "c": 8.251, "beta": 117.53}, "sites": [["Ba", "4i", 0.3632, 0, 0.231], ["Mg", "2a", 0, 0, 0], ["Mg", "4i", 0.1531, 0, 0.4265], ["Pd", "4i", 0.3692, 0, 0.7885]], "relaxed_in": "r²SCAN", "starting_structure": "a calculated one from the Alexandria database"}, "values": {"unscreened_plasma_energy_of_free_electrons_eV": 3.28, "least_unscreened_plasma_energy_over_polarisations_eV": 2.87, "polarisation_of_plasmon_and_onset": "in the direction in which the crystal conducts best", "lowest_plasmon_eV": 7.03, "interband_onset_eV": null, "reflectance_percent": {"450 nm": 49, "550 nm": 54, "633 nm": 62, "650 nm": 63}, "permittivity_at_633_nm": {"ε1": -7.6, "ε2": 11}, "interband_ε2": {"0.5 eV": 57, "0.75 eV": 51, "1 eV": 37, "1.25 eV": 26, "1.5 eV": 19, "2 eV": 10, "3 eV": 7.2, "5 eV": 3.1}, "plasmonic_quality_−ε1/ε2_at_633_nm": 0.7, "colour_CIELAB": {"L*": 79, "a*": 3, "b*": 7, "C*": 7}, "sunlight_absorbed_by_an_opaque_piece_percent": 39, "daylight_through_a_10_nm_film_percent": 40, "width_of_hyperbolic_range_eV": 0.0, "absorption_of_a_small_sphere_in_water_um2_per_um3": {"400 to 700 nm": 29, "700 to 1350 nm": 5.9}, "mean_interband_ε2_from_800_to_2500_nm": 37}, "ground_state": {"method": "r²SCAN", "program": "dft", "energy_above_hull_meV_per_atom": 25, "magnetic_order": "none"}, "notes_on_the_results": {"notes": ["The free electrons' plasma energy is 3.28 eV (3.7 along b, 3.3 at 58° from c and 2.9 at 30° from a). The plasmon is given for light polarised in the direction in which the crystal conducts best. That polarisation's ε₁ first rises through zero at 0.61 eV, but with an ε₂ of 67 that is too damped to count as a plasmon. The lowest zero that is sharp, or has little loss, is the plasmon at 7.03 eV.", "For light polarised in the direction in which the crystal conducts best, the ε₂ of the transitions between bands is already over 1 at 0.3 eV, the lowest energy that is looked at, so no onset is given. A clear window, in which it stays under 1 just above the plasmon, is looked for only where the plasmon lies under 5 eV.", "At 633 nm, by axis, ε is −11 + 9.9i along b, −9.9 + 11i at 43° from c and −2.3 + 12i at 15° from a. Depending on the polarisation, the reflectance runs from 51 to 69%, a contrast of 19 points by the unrounded values.", "The absorption of a small sphere of it in water has no strong, clear peak between 0.5 and 5 eV, but rises to 129 μm² per μm³ by 5 eV. The sphere's plasmon needs ε₁ near −3.5 and a small ε₂.", "From 7.03 eV to 8 eV, the highest that is looked at, ε₁ is negative for one polarisation and positive for another, and that is the widest of several such stretches. But to count as hyperbolic it has to be larger in size than ε₂ in both, and no such range is 0.05 eV wide. Within that stretch it comes nearest at 7.52 eV, where ε is −0.43 + 1.4i at 22° from a and 0.20 + 1.4i along b."]}, "run_times": {"this_property": ["r²SCAN single point with independent-particle optics (7 atoms, 360 k-points, 180-point k-mesh for the optics, 117 bands, k·p interpolation between the k-points): 2.0 min on 4 vCPUs (AMD EPYC)."]}}